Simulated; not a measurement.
{"formula": "YPd2Si2", "space_group": "I4/mmm", "property": "surface energy and work function", "of": {"face": "(0 0 1)", "terminations": ["half a plane of Si, with Y at 1.16 Å beneath it as cut", "half a plane of Si, with 2 Pd at 1.32 Å beneath it as cut"]}, "method": {"name": "r²SCAN on a slab", "program": "dft", "known_error": "In our r²SCAN tests, work functions were 0.2 eV too low on average and up to 0.7 (37 faces of 16 crystals), and five elements' mean surface energies within 21% of measurement; compounds' are untested."}, "notes": ["The surface stress is rough: in our test on one face of a metal, it went from 0.8 to 1.9 N/m with the mesh and the thickness.", "The cut leaves half of one plane on each side, and a face that ends in a whole plane can have very different values.", "The cut breaks 23.4 Y–Pd (3.23 Å), 11.7 Pd–Si (2.45 Å), 11.7 Y–Si (3.15 Å) and 2.9 Si–Si (2.33 Å) bonds per nm², for the two new faces together.", "The slab's two sides differ, so its energy and stress are their means, and any pair of numbers is in the order of the terminations.", "The slab is bare and stoichiometric. A learned potential (PET-OMat) chose its cut and starting positions, from which r²SCAN relaxed it, with its middle held. A reconstruction may have been missed, and no other thickness was tried."], "values": {"mean_surface_energy_J_per_m2": 1.62, "work_function_eV": [4.25, 4.74], "mean_tensile_surface_stress_averaged_over_directions_N_per_m": 1.3, "outer_atoms_move_out_from_slab_middle_A": [{"Si": -0.13}, {"Si": -0.32}]}, "structure": {"cell": {"a": 4.137, "c": 9.916}, "sites": [["Y", "2a", 0, 0, 0], ["Pd", "4d", 0, 0.5, 0.25], ["Si", "4e", 0, 0, 0.3828]], "relaxed_in": "r²SCAN", "starting_structure": "a calculated one from the Materials Project", "slab": {"atoms": 30, "thickness_A": 14.9, "surface_cell": {"a": 5.85, "b": 5.85, "gamma": 90.0}}}, "ground_state": {"method": "r²SCAN", "program": "dft", "energy_above_hull_meV_per_atom": 0, "magnetic_order": "none"}, "notes_on_the_results": {"notes": ["Another cut of this face gives 1.78 J/m², as the mean of its two sides.", "Another cut of this face gives 1.85 J/m²."]}, "run_times": {"this_property": ["The learned potential PET-OMat, first guess at the structure, which DFT may not use (5 atoms): 10 s on 4 vCPUs (AMD EPYC).", "The learned potential PET-OMat, screening and relaxations of candidate slabs, 3 runs (at most 112 atoms): from 23 s (1 face) to 82 s (12 faces) on 16 vCPUs (Intel Xeon), summing to 2.1 min.", "r²SCAN relaxation in a fixed cell, 6 runs (cell with vacuum): from 14 s (15 atoms, 81 k-points, 4 steps) to 57 s (40 atoms, 36 k-points, 5 steps) on 16 vCPUs (AMD EPYC), summing to 3.9 min.", "r²SCAN single point, 8 runs: from 19 s (10 atoms, 1,372 k-points) to 68 s (40 atoms, 84 k-points, cell with vacuum) on 16 vCPUs (AMD EPYC), summing to 5.5 min.", "r²SCAN single point, 4 runs: from 15 s (5 atoms, 14×14×14 k-mesh) to 65 s (5 atoms, 2,548 k-points) on 4 vCPUs (AMD EPYC), summing to 2.9 min.", "Together these used 3.3 vCPU-hours.", "These runs were for 6 cuts of its faces together."]}}